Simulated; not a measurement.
{"formula": "La2Si2O7", "space_group": "P1", "property": "doping limits", "method": {"name": "r²SCAN supercells of the charged native defects, at one k-point, corrected for their size, and set against HSE06's band edges", "program": "VASP 6.6.1, with our DFT code for the band edges and the permittivity, and pydefect 0.10.1 for the correction", "known_error": "Where two crystals' limits differed by 0.75 eV or more, the one with the lower value had reached the higher measured carrier density in 26 of 26 p-type pairs, mostly against three oxides, and 36 of 47 n-type ones, and in wide gaps the limits can be too hopeful by 0.7 eV or more."}, "notes": ["A limit is the Fermi level at which the first of these native defects costs nothing, and says nothing of whether a dopant dissolves or is shallow.", "Aligned by the mean electrostatic potential, HSE06's valence-band top lies 0.78 eV below r²SCAN's, and its conduction-band bottom 0.36 eV above r²SCAN's, whose gap is 5.02 eV with the supercell's settings. HSE06 can make a gap this wide too narrow, and both limits too hopeful. In our tests the limits were up to 0.7 eV too hopeful in main-group oxides and nitrides, and the gaps fell shortest in salts, while those of titanates and a tantalate were about right. The chemical potentials are bounded by the crystal's competing phases, calculated in our DFT code with r²SCAN at 0 K, and by O₂ at 1000 K and 1 bar, with free energies from CODATA and the NIST-JANAF tables. Any lower form of its own formula is ignored.", "The remaining notes are on the crystal's structure and ground state.", "The gap in r²SCAN is typically 20 to 30% too narrow, by our tests."], "caution": "The crystal's structure or ground state is in some doubt; see the notes after the results.", "structure": {"cell": {"a": 6.768, "b": 6.952, "c": 6.988, "alpha": 63.68, "beta": 88.03, "gamma": 88.82}, "sites": [["La", "1a", 0, 0, 0], ["La", "1a", 0.0624, 0.5271, 0.481], ["La", "1a", 0.3081, 0.003, 0.4921], ["La", "1a", 0.5745, 0.4412, 0.8538], ["Si", "1a", 0.1111, 0.4818, 0.9661], ["Si", "1a", 0.4614, 0.8725, 0.0539], ["Si", "1a", 0.5766, 0.4371, 0.3561], ["Si", "1a", 0.8082, 0.0183, 0.497], ["O", "1a", 0.0267, 0.6077, 0.0987], ["O", "1a", 0.2397, 0.6227, 0.7421], ["O", "1a", 0.2565, 0.2794, 0.0967], ["O", "1a", 0.3138, 0.9631, 0.857], ["O", "1a", 0.3205, 0.8202, 0.2652], ["O", "1a", 0.3667, 0.3552, 0.4779], ["O", "1a", 0.5556, 0.6257, 0.107], ["O", "1a", 0.6385, 0.0407, 0.01], ["O", "1a", 0.6437, 0.8488, 0.6441], ["O", "1a", 0.6755, 0.2317, 0.3233], ["O", "1a", 0.7085, 0.5079, 0.4982], ["O", "1a", 0.9316, 0.3906, 0.874], ["O", "1a", 0.9541, 0.9165, 0.3747], ["O", "1a", 0.9636, 0.1155, 0.6073]], "relaxed_in": "r²SCAN", "starting_structure": "a guess, made by putting other elements into another crystal's structure, and relaxing or resizing it with learned potentials"}, "values": {"host_band_gap_eV": 6.16, "p_type_limit_above_valence_band_eV": null, "n_type_limit_below_conduction_band_eV": null, "growth_for_these_limits": "the best for each doping"}, "ground_state": {"method": "r²SCAN", "program": "our DFT code", "energy_above_hull_meV_per_atom": 18, "magnetic_order": "none"}, "notes_on_the_results": {"notes": ["The limits are from vacancies of La, Si and O; the vacancies of whole SiO₄ and Si₃O₁₀ ions; interstitial La, Si and O; the antisites O on La, O on Si, La on O, Si on O and Si on La. Of the sites of La, Si and O, only three each were calculated. Net charges are in brackets, with any spin. With its electrons paired, each is taken at its usual charges, or, if it has none, at growing charges of both signs, up to one that is too great for it, and beyond 4 only as far as its ions' full charges lead. Unpaired electrons are tried where one of those states has a level for them. A listed state needn't be the defect's stable one anywhere in the gap, and at a high charge may include carriers that the host traps beside it. No molecular ion was calculated as an interstitial. The supercell has 66 atoms, and its images lie 9.6 Å apart. There, at one mean-value k-point, away from Γ, VASP relaxed 164 defect structures with PBEsol, and then, with r²SCAN, each defect's best at each charge that it held. A relaxation stops, often at its first step in the second functional, once it is predicted to gain under 4 meV more in the first or 8 meV in the second, and that gain is counted. One that runs out of steps may have up to 50 meV left. The size correction (after Kumagai and Oba) uses a static permittivity of 11.5 to 14.9 by axis.", "p-type limit: not settled, since the atoms didn't settle around one form of La on O (5+) and the whole cell rearranged around the SiO₄ vacancy (4+), which might pin first. The structures that did settle put it at 1.02 eV or more, counted from the valence-band top into the gap. With the Fermi level at that value, the O vacancy (2+) costs nothing. This is with chemical potentials, counted from the elements at 0 K, of −8.08 eV for La, −7.16 eV for Si and −1.10 eV for O, in equilibrium with O₂ gas at 1000 K and 1 bar and solid La₂SiO₅ from the Materials Project.", "In that growth, with the Fermi level at the valence-band top, the formation energies, in the order in which the donors would pin it, are −2.04 eV for the O vacancy (2+), −5.28 eV for the Si₃O₁₀ vacancy (8+), −3.60 eV for Si on O (6+), −2.37 eV for interstitial Si (4+), −2.05 eV for La on O (5+), −2.85 eV for the Si₃O₁₀ vacancy (7+, spin 1/2), −1.80 eV for Si on O (5+, spin 1/2), −0.65 eV for interstitial La (3+), 0.17 eV for Si on O (4+), 0.40 eV for interstitial Si (3+, spin 1/2), 0.95 eV for La on O (4+, spin 1/2), 0.66 eV for Si on La (2+, spin 1/2), 2.94 eV for La on O (3+), 3.89 eV for Si on O (3+, spin 1/2), 1.44 eV for Si on La (+), 3.66 eV for interstitial La (2+, spin 1/2), 4.26 eV for O on Si (2+), 6.01 eV for O on La (2+, spin 1/2), 3.09 eV for the O vacancy (+, spin 1/2), 7.04 eV for Si on O (2+), 7.05 eV for La on O (2+, spin 1/2), 4.76 eV for O on Si (+, spin 1/2), 7.36 eV for O on La (+, spin 1), 11.39 eV for La on O (+) and 11.69 eV for Si on O (+, spin 1/2). Around the O vacancy (2+), one Si atom nearby moves 1.1 Å away from the site, and then has 4 O at 1.58 to 1.76 Å.", "n-type limit: not settled, since the whole cell rearranged around one form of O on Si (6−), which might pin first. The structures that did settle put it at 0.91 eV or more, counted from the conduction-band bottom into the gap. With the Fermi level at that value, the La vacancy (3−) costs nothing. This is with chemical potentials, counted from the elements at 0 K, of −2.71 eV for La, 0.00 eV for Si and −4.68 eV for O, in equilibrium with elemental Si and solid La₂SiO₅ from the Materials Project.", "In that growth, with the Fermi level at the conduction-band bottom, the formation energies, in the order in which the acceptors would pin it, are −2.74 eV for the La vacancy (3−), −2.32 eV for the Si vacancy (4−), −0.48 eV for interstitial O (2−), −1.18 eV for O on La (5−), −0.52 eV for interstitial O (3−, spin 1/2), −0.35 eV for O on Si (6−), 0.49 eV for O on La (4−, spin 1/2), 0.62 eV for Si on O (3−, spin 1/2), 0.70 eV for Si on O (2−), 1.09 eV for the Si vacancy (3−, spin 1/2), 1.97 eV for O on Si (5−, spin 1/2), 1.93 eV for Si on O (4−), 3.03 eV for O on Si (4−), 3.47 eV for O on La (3−), 5.77 eV for O on Si (3−, spin 1/2), 6.15 eV for La on O (3−, spin 1), 2.42 eV for Si on O (−, spin 1/2), 6.16 eV for La on O (2−, spin 1/2), 3.23 eV for interstitial O (−, spin 1/2), 6.91 eV for O on La (2−, spin 1/2), 8.46 eV for O on Si (2−), 6.80 eV for La on O (−), 12.00 eV for O on Si (−, spin 1/2) and 12.13 eV for O on La (−). Where a defect costs more at a greater charge, by these energies it never takes that charge with the Fermi level in the gap. For a lower form of O on La (5−) and a lower form of O on Si (3−, spin 1/2) there is only a rough estimate from PBEsol, by which each would pin the Fermi level later. Around the La vacancy (3−), its 8 nearest O (at first 2.36 to 2.69 Å away) move by up to 0.3 Å outwards.", "O on La (3+), O on Si (4+), O on Si (3+) and the La vacancy (2−) are left out, since each doesn't hold that charge here, and takes electrons from the valence band or from distant atoms. Whether a defect holds a charge was tested only in PBEsol or r²SCAN, so a state that is left out might be held with the Fermi level between r²SCAN's band edge and HSE06's. One of the runs for O on La (5−) gave no usable energy, so a cheaper form may have been missed. A hole or an electron in a wide orbital that is made of a band's own states is taken to move with that band's edge from r²SCAN to HSE06. The formation energies above include that change, which is 0.73 eV for Si on O (4−).", "The remaining notes are on the crystal's structure and ground state.", "The crystal lies 18 meV per atom above another structure of this formula, in space group P4_1."]}, "run_times": {"this_property": ["Our DFT code, r²SCAN single point (22 atoms, 36 k-points): 34 s on 4 vCPUs (Intel Xeon).", "Our DFT code, HSE06 single point with band energies (22 atoms, 3×3×3 k-mesh, bands at 2 k-points): 97 s on 16 vCPUs (AMD EPYC).", "Our DFT code, r²SCAN single point with band energies (22 atoms, 72 k-points, bands at 4 k-points): 18 s on 16 vCPUs (Intel Xeon).", "Our DFT code, r²SCAN DFPT Γ-point phonons, permittivity and Born charges with their ground state (22 atoms, 36 k-points, further k-points of its own for the field's response): 75 s on 16 vCPUs (AMD EPYC).", "pydefect, finite-size charge corrections, 215 runs: 1 to 4 s each on 4 vCPUs, summing to 8.2 min.", "Our DFT code, r²SCAN DFPT permittivity and Born charges with their ground state (22 atoms, 36 k-points, further k-points of its own for the field's response): 20 s on 16 vCPUs (AMD EPYC).", "Our DFT code, RPA@r²SCAN dielectric matrix at one q-point with its ground state (22 atoms, 4 k-points, 1,229 empty bands, 150 eV screening cutoff): 1.7 min on 16 vCPUs (Intel Xeon).", "Our DFT code, DD-RSH-CAM single point (22 atoms, 3×3×3 k-mesh): 2.9 min on 16 vCPUs (Intel Xeon).", "Our DFT code, DD-RSH-CAM's screened stand-in single point with band energies (22 atoms, 3×3×3 k-mesh, bands at 2 k-points): 5.8 min on 16 vCPUs (Intel Xeon).", "Its runs, timed or not, include those on the perfect crystal, and any on an element, but not those behind its hull of competing phases."]}}